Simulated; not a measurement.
{"formula": "Ag2InGaO4", "space_group": "P-3m1", "property": "point defect", "of": {"defect": "In on Ag's site"}, "method": {"name": "r²SCAN supercell at one k-point, searched from several starting structures in PBEsol, relaxed in VASP, given its energies by single points in our DFT code, corrected for its size, and set against HSE06's band edges", "program": "VASP 6.6.1 for the supercells' structures, with our DFT code for their energies, our DFT code for the band edges and the permittivity, and pydefect 0.10.1 for the correction", "known_error": "This sort of defect wasn't checked systematically, but donors' levels deeper than 0.1 eV were 0.4 eV from measured ones on average, and anion vacancies' 0.6 eV; formation energies were 0.5 eV off for Schottky and Frenkel pairs, nearly all in halides, and a like calculation of neutral oxygen vacancies was 0.8 eV off. All those tests but the oxygen vacancies' had VASP's energies for the supercells, and not our DFT code's. The cells weren't relaxed again in our DFT code, which would usually change the energies only slightly. A capture's relaxation and emission peak are more sensitive to that."}, "notes": ["Charges from +2 to 0 were calculated, in a supercell of 96 atoms whose images lie 10.8 Å apart. There, at one mean-value k-point, away from Γ, VASP relaxed nine defect structures with PBEsol, and then, with r²SCAN, the best at each charge that the defect held. A relaxation stops, often at its first step in the second functional, once it is predicted to gain under 4 meV more in the first or 8 meV in the second, and that gain is counted. One that runs out of steps may have up to 50 meV left. The size correction (after Kumagai and Oba) uses a static permittivity of 7.8 to 11.2 by axis.", "Only the nearest neighbours are listed, so longer bonds may be left out.", "The remaining notes are on the crystal's structure and ground state.", "r²SCAN puts Cu's and Ag's filled d levels too high, so such a compound's gap is typically 0.8 to 1.5 eV too narrow, and can close."], "caution": "Some of these results are doubtful; see the notes after them.", "values": {"host_band_gap_eV": 1.75, "stable_charges": [2, 1, 0], "further_charges_may_be_stable": true, "transition_levels": [{"charges": "+2/+1", "above_valence_band_eV": 0.93, "below_conduction_band_eV": 0.82}, {"charges": "+1/0", "above_valence_band_eV": 1.26, "below_conduction_band_eV": 0.49}], "formation_energy_with_fermi_level_at_valence_band_top_eV": {"+2": 1.0, "+1": 1.93, "0": 3.19}, "formation_energy_with_fermi_level_in_mid_gap_eV": 2.75, "growth_for_these_energies": {"chemical_potentials_from_elements_at_0_K_eV": {"In": -3.59, "Ag": 0.0}, "in_equilibrium_with": ["the phases into which the crystal would decompose, in its place", "elemental Ag", "solid AgInO₂ from the Materials Project", "solid In₂O₃ from the Materials Project"]}, "unpaired_electrons": {"+2": 0, "+1": 1, "0": 0}, "capture_of_a_carrier": {"charge_before": 1, "captures": "hole", "zero_phonon_line_eV": 0.93, "relaxation_energy_eV": 0.37, "mean_phonon_energy_meV": 56, "huang_rhys_factor": 6.7, "classical_barrier_to_nonradiative_capture_eV": 0.21, "emission_peak_if_radiative_eV": 0.55, "emission_width_at_300_K_eV": 0.38}}, "structure": {"cell": {"a": 3.129, "c": 12.581}, "sites": [["Ag", "2d", "1/3", "2/3", 0.2575], ["In", "1a", 0, 0, 0], ["Ga", "1b", 0, 0, 0.5], ["O", "2d", "1/3", "2/3", 0.0915], ["O", "2d", "1/3", "2/3", 0.4242]], "relaxed_in": "r²SCAN", "starting_structure": "a calculated one from the Open Quantum Materials Database"}, "ground_state": {"method": "r²SCAN", "program": "our DFT code", "energy_above_hull_meV_per_atom": 49, "magnetic_order": "none"}, "notes_on_the_results": {"notes": ["Aligned by the mean electrostatic potential, HSE06's valence-band top lies 0.67 eV below r²SCAN's, and its conduction-band bottom 0.24 eV above r²SCAN's, whose gap is 0.84 eV with the supercell's settings. Unless it is said below, a deep level stays put while those edges move, so its depth changes by that edge's shift.", "The formation energies and levels are from single points in our DFT code with r²SCAN, at the same k-point, on the structures that VASP relaxed: the perfect cell's and the defect's at charges of +2, +1 and 0. The elements' energies are our DFT code's too, as the chemical potentials are. The structures, the spins, the orbitals that decide which states count and the relaxation that follows a capture are VASP's. So are r²SCAN's own gap and band edges above.", "At a charge of +2, it has 2 O at 2.02 Å, where Ag had 2 O at 2.09 Å, and lies 0.4 Å off the site. At a charge of +1, with one unpaired electron and 41% of the atoms' spin on one In and two O, it has 2 O at 2.11 Å, where Ag had 2 O at 2.09 Å, and lies 0.4 Å off the site. At a charge of 0, it has 2 O at 2.18 to 2.21 Å, where Ag had 2 O at 2.09 Å, and lies 0.4 Å off the site.", "By these energies the crystal can't form from O₂ at 1000 K and 1 bar (−1.10 eV for O), so, of the growths that its competing phases allow, the one that needs the least of that gas is taken, whether or not it is the best. These energies put the crystal 49 meV per atom above its competing phases of other formulas, so it is taken as level with them, which narrows the chemical potentials' range or fixes them.", "At a charge of +1 the defect can capture a hole from the valence-band top, which frees 0.93 eV. The atoms then move, by 1.5 amu^½ Å in mass-weighted distance, and give 0.37 eV to phonons, so the emission peaks at 0.55 eV. Of that relaxation, 0.16 eV is the correction for the cell's size, mostly for the ions' polarisation beyond it. The motion and its forces are only those within the cell. By the forces that set off that motion, the phonons' mean energy is 56 meV, and so the Huang–Rhys factor is 6.7. That makes the band 0.34 eV wide at half its height in the cold, and 0.38 eV at 300 K. The two states' parabolas cross 0.21 eV up, which is the classical barrier to capture without light. Any error in HSE06's gap passes into these energies. Stiff modes rule the phonons' mean energy, so the Huang–Rhys factor is a lower bound. In our tests in GaN, this method's emission peaks were 0.15 to 0.9 eV too low.", "No run was made at a negative charge, since the search stops where PBEsol shows no level of the defect's own for more electrons, so such a state isn't ruled out."]}, "run_times": {"this_property": ["Our DFT code, r²SCAN single point, 5 runs: from 5 s (8 atoms, 144 k-points) to 2.5 min (96 atoms, 1 k-point, charged cell) on 4 vCPUs (Intel Xeon), summing to 5.1 min.", "Our DFT code, HSE06 single point with band energies (8 atoms, 225 k-points, bands at 2 k-points): 49 s on 16 vCPUs (AMD EPYC).", "Our DFT code, r²SCAN single point with band energies (8 atoms, 225 k-points, bands at 4 k-points): 5 s on 4 vCPUs (Intel Xeon).", "Our DFT code, r²SCAN DFPT Γ-point phonons, permittivity and Born charges with their ground state (8 atoms, 225 k-points, further k-points of its own for the field's response): 2.6 min on 4 vCPUs (Intel Xeon Platinum 8488C).", "pydefect, finite-size charge corrections, 9 runs: 2 to 3 s each on 4 vCPUs (AMD EPYC), summing to 25 s.", "Its runs, timed or not, include those on the perfect crystal, and any on an element, but not those behind its hull of competing phases."]}}